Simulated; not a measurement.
{"formula": "WO2F2", "space_group": "Cmcm", "property": "quasiparticle band gap", "method": {"name": "G₀W₀ from r²SCAN, without phonons or spin–orbit coupling, but for the values that name the coupling", "program": "dft", "known_error": "In our tests on 47 oxides of early transition metals, G₀W₀ from r²SCAN was nearly always too wide: by 0.3 eV on average against ten band gaps, and by 1.2 against 37 edges of absorption. With Ti, V or Cr that is probably partly because our basis is incomplete."}, "notes": ["For the gap with spin–orbit coupling, each band edge is moved as the coupling moves it in r²SCAN.", "Excitons absorb light below this gap: by some tens of meV in a covalent semiconductor, by up to several tenths of an eV in an oxide, and by 1 to 4 eV where molecular ions or separate groups, such as NO₂⁻ or VO₄³⁻, hold them.", "The DFT code gives the quasiparticle levels, and our own scripts extrapolate them in plane waves and k-points and interpolate them onto a denser mesh of k-points.", "Coordinates of k are in the reciprocal axes of the conventional cell."], "caution": "Some of these results are doubtful; see the notes after them.", "values": {"band_gap_eV": 5.04, "gap_type": "indirect", "valence_top_at": "zone-boundary point k = (0, 1, 0.5)", "conduction_bottom_at": "near k = (0.17, 0, 0.33)", "least_direct_gap_eV": 6.3, "least_direct_gap_at": "near k = (0.2, 0, 0.11)", "numerical_error_eV": 0.07, "quasiparticle_weight_at_valence_top": 0.76, "quasiparticle_weight_at_conduction_bottom": 0.81, "gap_between_the_same_states_in_r²SCAN_eV": 3.26, "gap_between_the_same_states_with_bare_exchange_eV": 12.7, "band_gap_with_spin_orbit_eV": 4.83, "conduction_bottom_with_spin_orbit_at": "near k = (0.19, 0.01, 0.5)", "least_direct_gap_with_spin_orbit_eV": 6.06}, "structure": {"cell": {"a": 5.44, "b": 5.481, "c": 8.343}, "sites": [["W", "4c", 0, 0.1834, 0.25], ["O", "8g", 0.2485, 0.9797, 0.25], ["F", "8f", 0, 0.2532, 0.0323]], "relaxed_in": "r²SCAN+rVV10", "starting_structure": "a calculated one from the Materials Project"}, "ground_state": {"method": "r²SCAN+rVV10", "program": "dft", "energy_above_hull_meV_per_atom": 0, "band_gap_eV": 3.24, "band_gap_with_spin_orbit_eV": 3.03, "magnetic_order": "none"}, "notes_on_the_results": {"notes": ["G₀W₀ starts from r²SCAN without rVV10, whose gap on this structure is 3.25 eV.", "In r²SCAN+rVV10 the valence-band top is at the zone-boundary point k = (0, 1, 0), where G₀W₀'s band is too near its own top to tell which is higher.", "In r²SCAN+rVV10 the conduction-band bottom is at a point near k = (0.14, 0, 0), where G₀W₀'s band is too near its own bottom to tell which is lower.", "On 64 k-points, with the screening and the empty bands cut off at 100 eV, G₀W₀'s gap is an unconverged 4.88 eV. Extrapolating the mesh, from 16 and 64 points, changes that by −0.01 eV. Extrapolating the basis, by runs with harder PAW files and cutoffs of up to 260 eV on a coarser mesh, and by a remainder that is fitted to higher cutoffs in small cells, changes it by +0.17 eV. An edge lies between the mesh's points, where the correction is interpolated. The numerical error is about ±0.07 eV, mostly from the basis."]}, "run_times": {"this_property": ["G₀W₀@r²SCAN quasiparticle energies with their ground state, 6 runs (10 atoms): from 9 s (4 k-points, 322 bands, 100 eV screening cutoff) to 66 s (64 k-points, 322 bands, 100 eV screening cutoff) on 4 vCPUs (Intel Xeon), summing to 3.1 min.", "r²SCAN+rVV10 single point with band energies, 2 runs (10 atoms, 72 k-points): 10 s (bands at 10 k-points) and 11 s (bands at 3 k-points) on 4 vCPUs (Intel Xeon).", "r²SCAN single point, 2 runs (10 atoms): 6 s (72 k-points) and 8 s (300 k-points) on 4 vCPUs (AMD EPYC).", "r²SCAN single point with band energies, 2 runs (10 atoms, 72 k-points): 5 s (bands at 18 k-points) and 9 s (bands at 103 k-points) on 4 vCPUs (AMD EPYC).", "r²SCAN+SOC single point with band energies (10 atoms, 72 k-points, with a search for the band edges over many further k-points): 7 s on 16 vCPUs (AMD EPYC).", "r²SCAN single point with band energies (10 atoms, 72 k-points, bands at 3 k-points): 5 s on 4 vCPUs (Intel Xeon).", "Together these used 18 vCPU-minutes."]}}